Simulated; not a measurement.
{"formula": "RbTlHg2Se4", "space_group": "I222", "property": "electric field gradients and quadrupole couplings", "method": {"name": "r²SCAN+rVV10", "program": "dft", "known_error": "These runs use's own PAW data, which differ from the ground state's."}, "notes": ["The gradients are for atoms at rest. Vzz is the tensor's principal value of largest size. A coupling is the size of eQVzz/h, for the isotope's tabulated quadrupole moment Q (Stone, IAEA, INDC(NDS)-0833, 2021).", "Spin–orbit coupling is left out, which can move the gradients at and beside Tl and Hg. In our tests it moved some heavy elements' by next to nothing, and Bi's in Bi₂Se₃ by over half.", "We haven't compared a gradient at Tl and Hg with measurement, so the known error doesn't cover it.", "The remaining notes are on the crystal's structure and ground state.", "The gap in r²SCAN+rVV10 is typically 20 to 30% too narrow, by our tests."], "values": {"sites": {"Rb": {"Vzz_1e21_V_per_m2": 1.73, "asymmetry": 0.29, "isotope": "87Rb", "quadrupole_coupling_size_MHz": 5.6, "highest_NQR_line_MHz": 2.84}, "Tl": {"Vzz_1e21_V_per_m2": 2.02, "asymmetry": 0.08}, "Hg": {"Vzz_1e21_V_per_m2": -63.4, "asymmetry": 0.08, "Vzz_axis": "towards a neighbouring Se", "isotope": "201Hg", "quadrupole_coupling_size_MHz": 593, "highest_NQR_line_MHz": 297}, "Se": {"Vzz_1e21_V_per_m2": -35.8, "asymmetry": 0.44}}}, "structure": {"cell": {"a": 6.996, "b": 8.231, "c": 8.766}, "sites": [["Rb", "2a", 0, 0, 0], ["Tl", "2c", 0, 0, 0.5], ["Hg", "4j", 0, 0.5, 0.1822], ["Se", "8k", 0.2231, 0.187, 0.3247]], "relaxed_in": "r²SCAN+rVV10", "starting_structure": "a calculated one from the Alexandria database"}, "ground_state": {"method": "r²SCAN+rVV10", "program": "dft", "energy_above_hull_meV_per_atom": 10, "magnetic_order": "none"}, "notes_on_the_results": {"notes": ["Among the atoms of Hg, Vzz lies along 2 different directions."]}, "run_times": {"this_property": ["r²SCAN+rVV10 single point with electric field gradients (8 atoms, 144 k-points): 46 s on 4 vCPUs (Intel Xeon)."]}}